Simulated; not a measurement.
{"formula": "CuAs2O6", "space_group": "P4_2/mnm", "property": "altermagnetism and spin splitting", "method": {"name": "r²SCAN+U (U = 3 eV on Cu)", "program": "dft", "known_error": "Its classing of a given order agreed with a second analysis for all 137 antiferromagnets in our tests, so it is as sure as the calculated order and structure."}, "notes": ["In the calculated order, spins are opposed in half of the Cu–Cu pairs at 4.39 Å and in half at 5.37 Å. The real crystal's pattern can be another.", "The remaining notes are on the crystal's structure and ground state.", "In our tests on ten oxides and oxychlorides of divalent Cu, the gap in r²SCAN with a U missed measured ones by 0.4 eV on average, and was from 1.0 too narrow to 0.4 too wide.", "r²SCAN+U can choose the wrong magnetic order, or give one to a crystal that really has none."], "caution": "The crystal's structure or ground state is in some doubt; see the notes after the results.", "structure": {"cell": {"a": 4.391, "c": 8.757}, "sites": [["Cu", "2a", 0, 0, 0], ["As", "4e", 0, 0, 0.3314], ["O", "4f", 0.3152, 0.3152, 0], ["O", "8j", 0.2942, 0.2942, 0.3205]], "relaxed_in": "r²SCAN+U (U = 3 eV on Cu)", "starting_structure": "a guess, made by putting other elements into another crystal's structure, and relaxing or resizing it with learned potentials"}, "values": {"is_altermagnet": false, "largest_spin_moment_within_a_sphere_μB": 0.76, "best_other_order_less_best_altermagnet_meV_per_magnetic_atom": -22}, "ground_state": {"method": "r²SCAN+U", "program": "dft", "energy_above_hull_meV_per_atom": 101, "magnetic_order": "antiferromagnetic"}, "notes_on_the_results": {"notes": ["It isn't an altermagnet, since a translation takes one spin's atoms to the other's, which makes the two spins' bands the same at every k-point. Of the orders that were searched, the best altermagnet lies 22 meV per Cu higher.", "The remaining notes are on the crystal's structure and ground state.", "The crystal lies 101 meV per atom above another structure of this formula, one from Alexandria in space group C2/m."]}}